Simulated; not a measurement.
{"formula": "Si3N4", "space_group": "P31c", "property": "point defect", "of": {"defect": "interstitial P"}, "method": {"name": "HSE06 supercell at one k-point, with the atoms relaxed from where r²SCAN left them after a search in PBEsol, and corrected for its size, with r²SCAN's changes of energy in a larger supercell of 168 atoms", "program": "VASP 6.6.1, with our DFT code for the band gap and the permittivities, and pydefect 0.10.1 for the correction", "known_error": "This sort of defect wasn't checked systematically, but donors' levels deeper than 0.1 eV were 0.3 eV from measured ones on average, and anion vacancies' 0.5 eV; those tests had no larger supercell and no relaxation in the hybrid. This method failed a later check on impurities of many sorts, though it would have passed without the cases in Ge. It missed 11 of 52 measured levels, and we allowed at most a fifth. With each missed one put at a band edge, it was off by 17% of the gap on average, and a guess of mid-gap by 24%. That leaves out 54 more, which it hadn't settled or hadn't been run for. Of the 33 in hosts other than Ge it missed 2, and was off by 9%, against that guess's 24%."}, "notes": ["Charges from +3 to −3 were calculated, in a supercell of 84 atoms whose images lie 9.6 Å apart. There, at one mean-value k-point, away from Γ, VASP relaxed 42 defect structures with PBEsol, and then, with r²SCAN, the best at each charge that the defect held. A relaxation stops, often at its first step in the second functional, once it is predicted to gain under 4 meV more in the first or 8 meV in the second, and that gain is counted. One that runs out of steps may have up to 50 meV left. The size correction (after Kumagai and Oba) uses a static permittivity of 7.6 to 7.8 by axis.", "The search stops at a charge of +3, though the defect has more electrons to lose. So a level may be missing where the Fermi level is low.", "Each charge's spin was chosen at a k-point that splits degenerate levels, and in PBEsol unless another came close there, so a higher one may be the true one. Only its likeliest places were calculated, so a lower one may have been missed. Only the nearest neighbours are listed, so longer bonds may be left out.", "The remaining notes are on the crystal's structure and ground state.", "The gap in r²SCAN is typically 20 to 30% too narrow, by our tests."], "caution": "Some of these results are doubtful; see the notes after them.", "values": {"host_band_gap_eV": 6.13, "stable_charges": [3, 2, 1, 0, -1, -3], "further_charges_may_be_stable": true, "transition_levels": [{"charges": "+3/+2", "above_valence_band_eV": 0.75, "below_conduction_band_eV": 5.38}, {"charges": "+2/+1", "above_valence_band_eV": 1.82, "below_conduction_band_eV": 4.31}, {"charges": "+1/0", "above_valence_band_eV": 2.54, "below_conduction_band_eV": 3.59}, {"charges": "0/-1", "above_valence_band_eV": 3.39, "below_conduction_band_eV": 2.75}, {"charges": "-1/-3", "above_valence_band_eV": 4.87, "below_conduction_band_eV": 1.26}], "capture_of_a_carrier": {"charge_before": -1, "captures": "hole", "zero_phonon_line_eV": 3.39, "relaxation_energy_eV": 1.21, "mean_phonon_energy_meV": 65, "huang_rhys_factor": 18.6, "classical_barrier_to_nonradiative_capture_eV": 0.97, "emission_peak_if_radiative_eV": 2.17, "emission_width_at_300_K_eV": 0.72}}, "structure": {"cell": {"a": 7.752, "c": 5.62}, "sites": [["Si", "6c", 0.082, 0.5125, 0], ["Si", "6c", 0.0863, 0.8329, 0.2921], ["N", "2a", 0, 0, 0.2927], ["N", "2b", "1/3", "2/3", 0.9444], ["N", "6c", 0.0034, 0.6852, 0.0386], ["N", "6c", 0.0455, 0.3902, 0.2727]], "relaxed_in": "r²SCAN", "starting_structure": "a calculated one from the Materials Project"}, "ground_state": {"method": "r²SCAN", "program": "our DFT code", "energy_above_hull_meV_per_atom": 0, "magnetic_order": "none"}, "notes_on_the_results": {"notes": ["VASP then relaxed the perfect cell and seven of the defect's structures in HSE06, on the same lattice. The perfect cell's atoms moved by up to 0.01 Å, which gained 0.00 eV, and the defect's structures were given the same moves beforehand. The valence-band top is the perfect cell's highest level, moved by r²SCAN's step from its k-point to the true top, and the gap of 6.1 eV is HSE06's by our DFT code.", "With r²SCAN, VASP also relaxed the states that are stable or nearly so in a larger supercell, of 168 atoms whose images lie 13.4 Å apart, and corrected them likewise. That changed their energies by +0.05 eV at +3, +0.01 eV at +2, −0.02 eV at +1, +0.01 eV at 0, +0.08 eV at −1, +0.08 eV at −2 and +0.09 eV at −3. HSE06 wasn't run in that cell, and its energies at those charges are given the same changes.", "As the Fermi level rises through the gap, the defect's charge goes from +3 to +2, then +1, then 0, then −1, then −3. (+3/+2) lies 0.75 eV above the valence-band top and 5.38 eV below the conduction-band bottom. (+2/+1) lies 1.82 eV above the valence-band top and 4.31 eV below the conduction-band bottom. (+1/0) lies 2.54 eV above the valence-band top and 3.59 eV below the conduction-band bottom. (0/−1) lies 3.39 eV above the valence-band top and 2.75 eV below the conduction-band bottom. (−1/−3) lies 4.87 eV above the valence-band top and 1.26 eV below the conduction-band bottom. It takes more than one electron at once (negative U), and there the charge −2 lies 0.11 eV higher.", "Counting from the valence-band top, the study from r²SCAN's energies, in the same gap, has (+3/+2) at 0.66 eV; (+2/+1) at 1.98 eV; (+1/0) at 2.53 eV; (0/−1) at 3.51 eV; (−1/−3) at 4.92 eV.", "At a charge of −3, it has 3 Si at 2.18 to 2.43 Å and 1 N at 2.64 Å, and one N atom has moved 0.7 Å away from it. At a charge of −1, it has 1 N at 1.88 Å. At a charge of 0, with one unpaired electron and 69% of the atoms' spin on one P, it has 1 N at 1.85 Å. At a charge of +1, it has 2 N at 1.84 to 2.05 Å. At a charge of +2, with one unpaired electron and 67% of the atoms' spin on one P, it has 2 N at 1.79 to 2.00 Å.", "The defect's own relaxation in HSE06 gained 0.04 eV at +3, 0.02 eV at +2, 0.02 eV at +1, 0.01 eV at 0, 0.01 eV at −1, 0.01 eV at −2 and 0.02 eV at −3.", "At a charge of −1 the defect can capture a hole from the valence-band top, which frees 3.39 eV. The atoms then move, by 2.4 amu^½ Å in mass-weighted distance, and give 1.21 eV to phonons, so the emission peaks at 2.17 eV. Of that relaxation, 0.23 eV is the correction for the cell's size, mostly for the ions' polarisation beyond it. The motion and its forces are only those within the cell. By the forces that set off that motion, the phonons' mean energy is 65 meV, and so the Huang–Rhys factor is 19. That makes the band 0.66 eV wide at half its height in the cold, and 0.72 eV at 300 K. The two states' parabolas cross 0.97 eV up, which is the classical barrier to capture without light. Any error in HSE06's gap passes into these energies. Stiff modes rule the phonons' mean energy, so the Huang–Rhys factor is a lower bound. In our one test, HSE06 put the emission of C in GaN 0.6 eV too low.", "HSE06 often makes so wide a gap too narrow, by a few tenths of an eV or, in the widest, by over 2 eV, so levels may lie further from one edge or both than is given, and one just inside the true gap may be missed.", "Another form of this crystal is 3 meV per atom lower, so this one may be unstable to a distortion that this supercell can't hold.", "The functionals r²SCAN, HSE06 and DD-RSH-CAM agree that this defect can turn positive (a donor level) or negative (an acceptor level), and that it is stable at a charge of +3, +2, +1, 0, −1 and −3. A level counts here however deep it is, and needn't dope the crystal. Further charges may be stable in each. Of the levels that can be compared, (+3/+2) differs most: r²SCAN, HSE06 and DD-RSH-CAM put it 11%, 12% and 20% of the way up their gaps, and differ by 9% of the gap. These results aren't independent: each hybrid starts from r²SCAN's structures and spins and tries no other charge, and r²SCAN takes HSE06's band edges.", "Across a series of dopants between the atoms in this crystal, r²SCAN, HSE06 and DD-RSH-CAM agree on the trend of the levels that all three give as values. Among 6 dopants, 23 pairs of those levels have the same charges and lie at least 5% of the gap apart in some functional, and all three put 23 of these pairs in the same order. That leaves out any level that one of them doesn't settle, on which they may agree less. On whether a dopant can turn positive, negative, both or neither anywhere in the gap, they agree for 6 of the 6 whose stable charges all three give."]}, "run_times": {"this_property": ["Our DFT code, r²SCAN single point (28 atoms, 36 k-points): 8 s on 4 vCPUs (AMD EPYC).", "Our DFT code, HSE06 single point with band energies (28 atoms, 24 k-points, bands at 1 k-point): 51 s on 16 vCPUs (AMD EPYC).", "Our DFT code, r²SCAN single point with band energies (28 atoms, 80 k-points, bands at 4 k-points): 10 s on 4 vCPUs (AMD EPYC).", "Our DFT code, r²SCAN DFPT Γ-point phonons, permittivity and Born charges with their ground state (28 atoms, 36 k-points, further k-points of its own for the field's response): 52 s on 16 vCPUs (AMD EPYC).", "pydefect, finite-size charge corrections, 59 runs: 2 to 4 s each on 4 vCPUs, summing to 2.2 min.", "Its runs, timed or not, include those on the perfect crystal, and the semilocal search for the defect's structures."]}}